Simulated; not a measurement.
{"formula": "Cs2AgInCl6", "space_group": "Fm-3m", "property": "an insulator's quasiparticle gap, as photoemission measures it", "method": {"name": "G₀W₀, starting from the crystal as relaxed in r²SCAN+rVV10", "program": "dft", "settings": {"start": "PBE"}, "as_run": ["G₀W₀ from PBE, by the DFT code, on the structure that r²SCAN+rVV10 relaxed in the DFT code, with the screening's full dependence on frequency and without spin–orbit coupling or phonons."], "by_quantity": ["band gap, least direct gap: G₀W₀ from PBE"], "in_general": "One step of many-body perturbation theory corrects a starting functional's band edges for screened exchange and correlation. Excitons, phonons and spin–orbit coupling, which usually lower absorption edges, are left out. Started from r²SCAN it averaged 0.1 eV above 24 simple solids' measured gaps, and started from HSE06 0.3, scattering by 0.2. Those tests extrapolated the basis, where this calculation takes the DFT code's correction for it, and their errors needn't hold where compact d or f levels form a band edge. The DFT code calculates the quasiparticle levels. Our own scripts extrapolate them in k-points, apply the DFT code's correction for the incomplete basis, interpolate the corrections onto the crystal's denser bands, and for heavy atoms may estimate spin–orbit coupling from its effect in r²SCAN.", "caveats": ["One step of GW depends on its start. From PBE it usually leaves gaps too narrow, most with shallow filled d levels, or where it more than doubles PBE's gap."]}, "notes": ["G₀W₀ from PBE, by the DFT code, on the structure that r²SCAN+rVV10 relaxed in the DFT code, with the screening's full dependence on frequency and without spin–orbit coupling or phonons."], "caution": "Some of these results are doubtful; see the notes after them.", "structure": {"cell": {"a": 10.423}, "sites": [["Cs", "8c", 0.25, 0.25, 0.25], ["Ag", "4a", 0, 0, 0], ["In", "4b", 0.5, 0.5, 0.5], ["Cl", "24e", 0.2576, 0, 0]], "relaxed_in": "r²SCAN+rVV10", "starting_structure": "a measured one from the Crystallography Open Database"}, "values": {"band_gap_by_G₀W₀_from_PBE_in_eV": 3.01, "least_direct_gap_by_G₀W₀_from_PBE_in_eV": 3.01, "excess_of_the_least_direct_gap_over_the_band_gap_by_G₀W₀_from_PBE_in_eV": 0}, "notes_on_the_results": {"notes": ["Band gap by G₀W₀: 3.01 eV, direct, at Γ. Other k-points, in another valley or along a flat band, lie so near an edge in energy that whether the gap is direct is too close to tell. Taken at face value, the valence band is 0.01 eV lower at X than at Γ.", "In PBE, G₀W₀'s two edge states lie 1.01 eV apart. With bare exact exchange in place of PBE's exchange and correlation they would lie 9.6 eV apart, so screening takes back 6.6 eV. The quasiparticles' weights Z are 0.75 at the top and 0.80 at the bottom.", "Convergence: 16 k-points, with the screening and the empty bands cut off at 100 eV, give an unconverged 2.49 eV between the final edge states. Extrapolating the mesh, from 8 and 16 points, changes that by 0.00 eV. The DFT code's own correction for the incomplete basis, taken from two further runs on that finer mesh, one without it and one with it and with the program's own choice of bands and screening cutoff, changes those states' separation by +0.51 eV. The numerical error is about ±0.25 eV, mostly from the basis. That error's share from the basis isn't measured for this crystal, but is taken as 40% of the correction, and at least 0.25 eV.", "The compact d levels of Ag converge very slowly with the basis in GW, so where they form a band edge, the gap rests on the DFT code's correction for that basis, and may be off by a few tenths of an eV. Spin–orbit coupling changes r²SCAN's gap by under 0.02 eV."], "on_the_method": {"caveats": ["The compact d levels of Ag converge very slowly with the basis in GW, so where they form a band edge, the gap rests on the DFT code's correction for that basis, and may be off by a few tenths of an eV.", "The numerical error is about ±0.25 eV, mostly from the basis. That error's share from the basis isn't measured for this crystal, but is taken as 40% of the correction, and at least 0.25 eV."], "uncertainty_of_the_calculation": {"band gap": "0.25 eV"}}}, "run_times": {"this_calculation": ["G₀W₀@PBE quasiparticle energies with their ground state, 2 runs (10 atoms, 689 bands, 100 eV screening cutoff): 54 s (2×2×2 k-mesh) and 77 s (16 k-points) on 4 vCPUs (Intel Xeon).", "G₀W₀@PBE quasiparticle energies without the basis correction, with their ground state (10 atoms, 16 k-points, 689 bands, 100 eV screening cutoff): 36 s on 4 vCPUs (Intel Xeon).", "G₀W₀@PBE quasiparticle energies with the basis correction, with their ground state (10 atoms, 16 k-points, 384 bands, 101 eV screening cutoff): 35 s on 4 vCPUs (Intel Xeon).", "r²SCAN+rVV10 single point with band energies (10 atoms, 3×3×3 k-mesh, bands at 1 k-point): 13 s on 4 vCPUs (AMD EPYC).", "r²SCAN single point, 2 runs (10 atoms): 6 s (3×3×3 k-mesh) and 8 s (5×5×5 k-mesh) on 4 vCPUs (Intel Xeon).", "r²SCAN single point with band energies, 2 runs (10 atoms, 3×3×3 k-mesh): 5 s (bands at 2 k-points) and 8 s (bands at 20 k-points) on 4 vCPUs.", "r²SCAN+SOC single point with band energies (10 atoms, 3×3×3 k-mesh, with a search for the band edges over many further k-points): 10 s on 16 vCPUs (Intel Xeon).", "Together these used 19 vCPU-minutes."]}}